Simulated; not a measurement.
{"formula": "C11H11N3S2", "space_group": "P-1", "property": "spin–orbit splittings at the band edges", "method": {"name": "r²SCAN with spin–orbit coupling", "program": "dft", "known_error": "In our tests on 11 semiconductors with no atom heavier than tellurium, r²SCAN's split-off energies were typically 5% under the measured ones (in Carrier and Wei, arXiv:cond-mat/0403409), while its gaps are usually too narrow, and its spin splittings have had only one test against measurement (Sakano et al., arXiv:1205.3005)."}, "notes": ["The bands, and so the gap, were made self-consistent with spin–orbit coupling, with no atom moved.", "The crystal has an inversion, which with time reversal keeps every level twofold, so no band's spins are split.", "Coordinates of k are in the reciprocal axes of the conventional cell.", "The remaining notes are on the crystal's structure and ground state.", "In a crystal of molecules, the gap in r²SCAN+rVV10 was typically 35 to 45% narrower than by G₀W₀ in our tests."], "values": {"r²SCAN_gap_without_the_coupling_eV": 2.97, "r²SCAN_gap_with_the_coupling_eV": 2.97, "valence_top_at": "zone-boundary point k = (0, 0.5, 0)", "conduction_bottom_at": "zone-boundary point k = (0.5, 0, 0)", "valence_spin_splitting_meV": 0, "valence_spin_splitting_coefficient_α_eV_Å": 0, "conduction_spin_splitting_meV": 0, "conduction_spin_splitting_coefficient_α_eV_Å": 0}, "structure": {"cell": {"a": 5.649, "b": 8.684, "c": 11.762, "alpha": 105.93, "beta": 95.56, "gamma": 94.67}, "sites": [["C", "2i", 0.0085, 0.1981, 0.1278], ["C", "2i", 0.072, 0.2934, 0.4979], ["C", "2i", 0.1009, 0.7728, 0.3395], ["C", "2i", 0.0816, 0.1321, 0.6722], ["C", "2i", 0.1046, 0.6922, 0.4267], ["C", "2i", 0.2361, 0.0288, 0.8371], ["C", "2i", 0.2555, 0.1997, 0.5113], ["C", "2i", 0.2618, 0.1193, 0.5983], ["C", "2i", 0.2921, 0.4241, 0.1307], ["C", "2i", 0.3543, 0.3426, 0.2107], ["C", "2i", 0.4262, 0.6172, 0.7013], ["H", "2i", 0.092, 0.0345, 0.2545], ["H", "2i", 0.0665, 0.3533, 0.4282], ["H", "2i", 0.24, 0.7642, 0.2815], ["H", "2i", 0.2478, 0.6189, 0.4354], ["H", "2i", 0.3122, 0.9155, 0.9652], ["H", "2i", 0.2998, 0.5284, 0.72], ["H", "2i", 0.4014, 0.0436, 0.6074], ["H", "2i", 0.3392, 0.7251, 0.7016], ["H", "2i", 0.39, 0.5275, 0.1156], ["H", "2i", 0.3923, 0.1868, 0.4517], ["H", "2i", 0.4703, 0.567, 0.6108], ["N", "2i", 0.0655, 0.0379, 0.7527], ["N", "2i", 0.192, 0.214, 0.2084], ["N", "2i", 0.1851, 0.9175, 0.8967], ["S", "2i", 0.0205, 0.3402, 0.0488], ["S", "2i", 0.501, 0.1452, 0.8752]], "relaxed_in": "r²SCAN+rVV10", "starting_structure": "a measured one from the Crystallography Open Database"}, "ground_state": {"method": "r²SCAN+rVV10", "program": "dft", "energy_above_hull_meV_per_atom": 190, "magnetic_order": "none"}, "notes_on_the_results": {"notes": ["Without the coupling, neither edge is a threefold level that lies clear of the other bands, so no split-off energy is given.", "The remaining notes are on the crystal's structure and ground state.", "Its volume ends 7% smaller than in the measured structure from which it began. The calculation leaves out thermal and zero-point expansion."]}, "run_times": {"this_property": ["r²SCAN single point, 2 runs (54 atoms): 9 s (20 k-points) and 27 s (84 k-points) on 16 vCPUs (Intel Xeon).", "r²SCAN single point with band energies, 2 runs (54 atoms, 20 k-points): 29 s (bands at 110 k-points) and 35 s (bands at 59 k-points) on 16 vCPUs (Intel Xeon).", "r²SCAN+SOC single point with band energies (54 atoms, 20 k-points, with a search for the band edges over many further k-points): 42 s on 16 vCPUs (Intel Xeon).", "Together these used 38 vCPU-minutes."]}}